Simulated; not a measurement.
{"reaction": "Mg(EtCp)2 → Mg(EtCp) + EtCp", "what": "Loss of EtCp from bis(ethylcyclopentadienyl)magnesium as a radical, in the gas", "ligands": {"EtCp": "ethylcyclopentadienyl"}, "about": "Each species is calculated as one uncharged molecule in vacuum, in its lowest form found, whatever its form in a real solid, liquid or vapour. Molecules are chosen to fill series, and some have never been made.", "series": ["Loss of EtCp from M(EtCp)2 as a radical, in the gas", "Loss of X from MgX2 as a radical, in the gas"], "method": {"program": "The DFT code, in Gaussian basis sets, with all electrons and scalar relativity (X2C).", "structures": "Shapes, conformers and spins were searched with the learned potential OrbMol-v2. The lowest few of each spin were then relaxed in PBE0-D3(BJ), which also gave the harmonic vibrations. That used x2c-TZVPPall on C and H, and the energies' basis on other atoms.", "energies": "Single points on those structures, each with a search for lower electronic states, in x2c-TZVPPall (quadruple zeta from K on) with added diffuse functions, and with no counterpoise correction. Open shells are unrestricted, and so is a singlet where that lowers it. Each species has the spin that is lowest in ωB97M-V, which is the main method. ωB97M(2) is a double hybrid.", "CCSD(T)": "On restricted Hartree–Fock orbitals, in x2c-TZVPPall, plus MP2's change on going to x2c-QZVPPall with added diffuse functions. Hf to Hg instead have cc-pwCVTZ-PP and cc-pwCVQZ-PP, with core potentials. The valence is correlated, with any shells just under it, and the rest is frozen. It isn't extrapolated to a complete basis.", "thermal_terms": "An ideal gas at 1 bar, of rigid rotors with PBE0-D3(BJ)'s unscaled harmonic vibrations. The entropy of modes under about 100 cm⁻¹ is damped by Grimme's formula. Only one conformer counts, so entropies and free energies of floppy molecules are rough. All the methods share these terms, and the spin–orbit shift.", "charges_and_bond_orders": "Intrinsic charges and spin populations come from the DFT code's own form of intrinsic atomic orbitals, and bond orders are Wiberg–Mayer indices in similar orbitals.", "spin_orbit_coupling": "Only degenerate radicals' first-order lowering is counted, from their PBE0 orbitals, or for a free atom from the DFT code's built-in PBE atom."}, "check_against_measurements": "This reaction counts as unchecked, as the check had too few cases like it. On 36 measured main-group bond enthalpies (nearly all to H, halogens or alkyls, and none of them to Ga or In), ωB97M-V is off by a mean of 10 kJ/mol (3.1%), and passes the marks that were set beforehand.", "check_of_the_search": "Of 139 random reactions that were searched again, with 2.5 times the effort and other random starts, 0 of 263 species and 2 of 32 saddles came out over 4 kJ/mol lower. The largest fall in a barrier was 41 kJ/mol (13%). The reaction enthalpies moved by a mean of 0.1 kJ/mol (0.04%). That leaves out 1 whose repeat hadn't ended.", "products_less_reactants": {"enthalpy_at_298_K_kJ_per_mol": {"ωB97M-V": 340.8, "PBE0-D3(BJ)": 320.1, "r²SCAN-D4": 314.1, "ωB97M(2)": 326.7, "CCSD(T)": 336.7}, "agreement": "The 5 values agree on its sign. They span 27 kJ/mol, or 8% of ωB97M-V's.", "its_parts_kJ_per_mol": {"ωB97M-V electronic energy": 351.6, "spin–orbit shift": 0.0, "PBE0-D3(BJ) zero-point energy": -11.6, "heating to 298 K": 0.8}, "PBE0-D3(BJ)_entropy_at_298_K_J_per_mol_K": 205, "ωB97M-V_Gibbs_energy_at_1_bar_kJ_per_mol": {"298 K": 280, "500 K": 236, "700 K": 193}, "D3(BJ)_dispersion's_part_of_PBE0's_value_kJ_per_mol": 23.4}, "the_broken_bond_in_PBE0-D3(BJ)": {"ligand": "EtCp", "binds": "by 5 of its 5 possible donor atoms", "distances_Å": {"Mg–C": [2.315, 2.318, 2.32, 2.324, 2.344]}, "sum_of_those_bonds'_orders": 0.31, "ligand's_intrinsic_charge_e": -0.89, "ligand's_Bader_charge_e": -0.85, "electronic_energy_to_part_the_unrelaxed_fragments_kJ_per_mol": 352, "their_relaxation_afterwards_kJ_per_mol": {"the rest": -1, "the ligand": -20}}, "ceilings_on_the_rate": {"method": "A rough ceiling, as no path was searched: the equilibrium constant, times the rate at which the two products would rejoin if every collision of hard spheres 5 Å across did so, and at most kT/h. A barrier to rejoining, a change of spin or the need to line up makes the real rate lower, perhaps by powers of ten. It's the forward rate alone, in the high-pressure limit, so a small molecule at a reactor's pressure can be far slower, and a surface far faster. The rates aren't checked against measurements, and an error of 10 kJ/mol changes one 8-fold at 300 °C. The methods share their entropies, whose error can be tenfold too, and isn't in the spread.", "200 °C": {"log10_of_the_rate_per_s": {"ωB97M-V": -17.0, "PBE0-D3(BJ)": -14.7, "r²SCAN-D4": -14.0, "ωB97M(2)": -15.4, "CCSD(T)": -16.5}, "spread_across_methods_in_powers_of_ten": 2.9, "in_ωB97M-V": {"set_by": "the products' parting", "ΔH_kJ_per_mol": 339, "log10_of_the_prefactor_of_exp(−ΔH/RT)_per_s": 20.5}}, "300 °C": {"log10_of_the_rate_per_s": {"ωB97M-V": -10.4, "PBE0-D3(BJ)": -8.5, "r²SCAN-D4": -7.9, "ωB97M(2)": -9.1, "CCSD(T)": -10.0}, "spread_across_methods_in_powers_of_ten": 2.4, "in_ωB97M-V": {"set_by": "the products' parting", "ΔH_kJ_per_mol": 338, "log10_of_the_prefactor_of_exp(−ΔH/RT)_per_s": 20.5}}, "400 °C": {"log10_of_the_rate_per_s": {"ωB97M-V": -5.8, "PBE0-D3(BJ)": -4.2, "r²SCAN-D4": -3.7, "ωB97M(2)": -4.7, "CCSD(T)": -5.4}, "spread_across_methods_in_powers_of_ten": 2.1, "in_ωB97M-V": {"set_by": "the products' parting", "ΔH_kJ_per_mol": 337, "log10_of_the_prefactor_of_exp(−ΔH/RT)_per_s": 20.4}}}, "species": [{"species": "Mg(EtCp)2", "name": "bis(ethylcyclopentadienyl)magnesium", "formula": "C14H18Mg", "spin": "singlet", "starts_relaxed": {"by the learned potential": 44, "by DFT, until clearly higher": 2}, "in_PBE0-D3(BJ)": {"bonds_to_the_centre": [{"ligand": "EtCp", "count": 2, "binds": "by 5 of its 5 possible donor atoms", "distances_Å": {"Mg–C": [2.315, 2.318, 2.32, 2.324, 2.344]}, "sum_of_those_bonds'_orders": 0.31, "ligand's_intrinsic_charge_e": -0.89}], "angles_degrees": {"EtCp–Mg–EtCp": [180]}, "centre's_charge_e": {"intrinsic": 1.78, "Bader": 1.71}, "dipole_moment_D": 0.65, "highest_filled_level_eV": -6.04, "orbital_gap_eV": 5.79, "zero_point_energy_kJ_per_mol": 735.8, "entropy_at_298_K_J_per_mol_K": 509, "strongest_harmonic_infrared_bands_[cm⁻¹,km/mol]": [[506, 100], [776, 209], [785, 84], [844, 123], [3122, 136]], "atoms_Å": "Mg 0.000 0.000 0.000; C 0.862 2.114 0.412; C 1.254 1.762 -0.904; C 2.654 1.646 -1.424; C 3.607 0.905 -0.499; C 0.069 1.619 -1.666; C -1.043 1.895 -0.834; C -0.551 2.203 0.452; H 1.528 2.309 1.240; H 3.047 2.652 -1.610; H 2.629 1.153 -2.399; H 3.270 -0.120 -0.326; H 3.679 1.395 0.473; H 4.613 0.861 -0.922; H 0.029 1.366 -2.716; H -2.081 1.876 -1.132; H -1.145 2.462 1.316; C 0.970 -1.852 1.018; C 0.715 -2.210 -0.328; C 1.737 -2.648 -1.332; C 1.531 -2.077 -2.727; C -0.690 -2.156 -0.514; C -1.292 -1.782 0.712; C -0.264 -1.592 1.661; H 1.948 -1.810 1.478; H 2.731 -2.377 -0.966; H 1.731 -3.742 -1.390; H 1.574 -0.985 -2.714; H 0.559 -2.362 -3.133; H 2.297 -2.436 -3.417; H -1.217 -2.386 -1.428; H -2.351 -1.664 0.888; H -0.395 -1.304 2.694"}}, {"species": "Mg(EtCp)", "name": "(ethylcyclopentadienyl)magnesium", "formula": "C7H9Mg", "spin": "doublet", "⟨S²⟩_in_ωB97M-V": 0.75, "starts_relaxed": {"by the learned potential": 32, "by DFT, until clearly higher": 2}, "in_PBE0-D3(BJ)": {"bonds_to_the_centre": [{"ligand": "EtCp", "count": 1, "binds": "by 5 of its 5 possible donor atoms", "distances_Å": {"Mg–C": [2.34, 2.34, 2.343, 2.344, 2.362]}, "sum_of_those_bonds'_orders": 0.27, "ligand's_intrinsic_charge_e": -0.95}], "centre's_charge_e": {"intrinsic": 0.94, "Bader": 0.89}, "centre's_intrinsic_spin_population": 0.94, "dipole_moment_D": 0.39, "highest_filled_level_eV": -4.84, "orbital_gap_eV": 2.94, "zero_point_energy_kJ_per_mol": 367.3, "entropy_at_298_K_J_per_mol_K": 369, "strongest_harmonic_infrared_bands_[cm⁻¹,km/mol]": [[440, 34], [788, 132], [848, 55], [3046, 56], [3125, 61]], "atoms_Å": "Mg 0.000 0.000 0.000; C -1.854 0.806 -1.184; C -2.286 0.576 0.145; C -3.397 -0.332 0.571; C -4.755 0.364 0.545; C -1.554 1.455 0.980; C -0.688 2.230 0.171; C -0.874 1.828 -1.169; H -2.233 0.303 -2.062; H -3.202 -0.706 1.580; H -3.428 -1.209 -0.082; H -4.988 0.721 -0.460; H -4.760 1.228 1.212; H -5.552 -0.313 0.859; H -1.664 1.537 2.052; H -0.015 3.000 0.517; H -0.367 2.235 -2.032"}}, {"species": "EtCp", "name": "ethylcyclopentadienyl radical", "formula": "C7H9", "smiles": "CCC1=CC=C[CH]1", "spin": "doublet", "⟨S²⟩_in_ωB97M-V": 0.765}], "run_times": ["search over shapes, conformers and spins, with the learned potential OrbMol-v2, 3 runs (16 to 33 atoms): 31 to 315 s each on 4 vCPUs (AMD EPYC).", "PBE0-D3(BJ) relaxations and vibrations, in the DFT code (33 atoms): 314 s on 16 vCPUs (AMD EPYC).", "single points in four functionals, with PBE0's charges and bond orders, in the DFT code (33 atoms): 179 s on 16 vCPUs (AMD EPYC).", "PBE0-D3(BJ) relaxations and vibrations, in the DFT code, 2 runs (16 to 17 atoms): 40 to 149 s each on 8 vCPUs (AMD EPYC).", "single points in four functionals, with PBE0's charges and bond orders, in the DFT code, 2 runs (16 to 17 atoms): 56 to 84 s each on 8 vCPUs (AMD EPYC).", "CCSD(T) in a triple-zeta basis, and MP2 in a quadruple-zeta one, in the DFT code (33 atoms): 104 s on one H100.", "CCSD(T) in a triple-zeta basis, and MP2 in a quadruple-zeta one, in the DFT code, in which at least one calculation stopped for want of memory (17 atoms): 110 s on 16 vCPUs (AMD EPYC).", "CCSD(T) in a triple-zeta basis, and MP2 in a quadruple-zeta one, in the DFT code (17 atoms): 654 s on 32 vCPUs (AMD EPYC).", "CCSD(T) in a triple-zeta basis, and MP2 in a quadruple-zeta one, in the DFT code (16 atoms): 399 s on 16 vCPUs (AMD EPYC).", "PBE0-D3(BJ) single points of the two unrelaxed fragments, in the DFT code (16 atoms): 15 s on 8 vCPUs (AMD EPYC)."]}